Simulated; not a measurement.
{"formula": "Sc2Pd2Sn", "space_group": "R-3m", "property": "Mössbauer parameters", "of": {"nucleus": "119Sn"}, "method": {"name": "r²SCAN", "program": "dft", "known_error": "In our tests its isomer shifts missed 27 measured ones by 0.12 mm/s on average, and its splittings were typically a quarter off, and too large for tin(II)."}, "notes": ["The parameters are for atoms at rest. Velocities are for the γ ray of 23.87 keV. The splitting has the sign of eQVzz, for the excited level's tabulated quadrupole moment Q of −132 mb (Stone, IAEA, INDC(NDS)-0833, 2021).", "The isomer shift is against CaSnO₃ or SnO₂, from the density at the nucleus by a straight line that is fitted to the measured shifts of 27 sites. How well it ranks similar crystals hasn't been tested.", "Spin–orbit coupling is left out, which can move the gradients at and beside Sn. In our tests it moved some heavy elements' by next to nothing, and Bi's in Bi₂Se₃ by over half."], "caution": "The crystal's structure or ground state is in some doubt; see the notes after the results.", "values": {"sites": {"Sn": {"isomer_shift_mm_per_s": 1.46, "quadrupole_splitting_mm_per_s": 0.41, "Vzz_1e21_V_per_m2": -4.93, "asymmetry": 0, "Vzz_axis": "along c (towards a neighbouring Sc)"}}}, "structure": {"cell": {"a": 4.62, "c": 14.863}, "sites": [["Sc", "6c", 0, 0, 0.2169], ["Pd", "6c", 0, 0, 0.4074], ["Sn", "3a", 0, 0, 0]], "relaxed_in": "r²SCAN", "starting_structure": "a calculated one from the Alexandria database"}, "ground_state": {"method": "r²SCAN", "program": "dft", "energy_above_hull_meV_per_atom": 46, "magnetic_order": "none"}, "notes_on_the_results": {"notes": ["By Löwdin's projections, Sn's valence shell holds 1.37 s and 3.38 p electrons, of which the p orbital along the axis of Vzz holds 1.16 electrons, and the two across it 1.11 each on average. These counts move charge from anions to cations, so they compare only between sites with like neighbours, and to about 0.03 electron. In our tests an imbalance of under 0.2 electron followed the gradient poorly. In a few test crystals an s electron was worth about +3.6 mm/s of shift, and a p electron −0.4.", "The remaining notes are on the crystal's structure and ground state.", "The crystal lies 46 meV per atom above another structure of this formula, one built by analogy with a form of Sc₂Ni₂Sn, in space group P4/mbm."]}, "run_times": {"this_property": ["r²SCAN single point with electric field gradients (5 atoms, 5,324 k-points): 6 s on 16 vCPUs (AMD EPYC).", "r²SCAN single point with electric field gradients (5 atoms, 1,960 k-points): 30 s on 4 vCPUs (Intel Xeon).", "r²SCAN single point (5 atoms, 11×11×11 k-mesh): 27 s on 4 vCPUs (Intel Xeon).", "Together these used 5.4 vCPU-minutes."]}}